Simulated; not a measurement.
{"property": "hyperfine couplings of a paramagnetic defect, as ESR and ENDOR would see them", "host": "crystalline InGaZnO₄, with Ga and Zn ordered in rows", "formula": "InGaZnO4", "defect": "an interstitial O", "symbol": "O_i", "charge": -1, "spin_S": "1/2", "method": "Every coupling is calculated by DFT, and not measured, in the plane-wave PAW program VASP 6.6.1 (a patched build), with the tensors as in Szász, Hornos, Marsman and Gali (Phys. Rev. B 88, 075202). Each is under its method's name: the screened hybrid HSE06; DD-PBE0, an unscreened hybrid with a share of 1/ε∞ = 0.247 of exact exchange (with ε∞ from r²SCAN in our DFT code); the meta-GGA r²SCAN; or the GGA PBEsol. With less exact exchange a trapped carrier tends to spread further. The cell has 168 sites, on r²SCAN's lattice from our DFT code, with the Γ point alone, a cutoff of 405 eV and the PAW files Ga_d_GW, In_d, O and Zn_GW. The starting structure and the spin came from an earlier search over sites, shapes and spins, in r²SCAN and HSE06 in our DFT code. HSE06 relaxed it at that spin, aiming at forces under 0.05 eV/Å. Each method was then made self-consistent at that one structure and spin, from HSE06's orbitals. The contact term includes VASP's perturbative term for the core's polarisation at O, which VASP finds with a GGA's potential in every method. It leaves out the frozen core's polarisation at Ga, In and Zn. The calculation is scalar-relativistic, with no spin–orbit coupling, and so has no g shift and no orbital term. It has no vibrations either. Nuclear spins, moments and abundances are from EasySpin's table, after Stone (IAEA INDC(NDS)-0658 and 0650). For Zn the quadrupole moment is from Stone's later table (INDC(NDS)-0833).", "lab_check": "For nuclei other than transition-metal guests' own, the method passed its check against 73 measured couplings of 45 centres: HSE06's median error in a coupling's size was 7%, with 65 within 30%. DD-PBE0's was 7%, r²SCAN's 10% and PBEsol's 19%. HSE06's median error in 16 measured quadrupole couplings' sizes was 8%, and 58 of 71 centres had the point group of their source's model. Signs weren't checked, and many of the measured values were read from abstracts or from others' tables. Another 8 measured centres have no finished calculation.", "known_error": "In tests in HSE06 on a few centres, the largest coupling of the atom with the most spin changed by up to 7% in a cell twice as large (5 centres, in SiC, AlN, Si₃N₄ and HfO₂), by up to 3% with a higher cutoff and finer grids (9 centres), and by under 1% when relaxed further (10). In the first two of those tests, weaker couplings changed by up to 11% and 6%. All of those were at the Γ point. For five more centres in smaller cells of InGaZnO₄, In₂O₃ and ZnO, three of them at a mean-value point, the higher cutoff and finer grids changed none by over 4%. In narrower gaps the spin reaches further, and the errors are larger: for Se⁺ in Si, in PBEsol, 512 sites on a mesh changed the nearest Si's coupling by about 20%, and a weaker one by over a factor of two. Each PAW file was tested on a few small radicals or free ions, against all-electron X2C in PySCF in the same functional, with the coupling's operator by our own code. Each isotope below has VASP's error in a for the worst test with s-like spin, and for the worst with pure p or d spin, whose a comes from polarisation alone, where there was such a test. Those errors are percentages of the all-electron HSE06 value, and a positive one lies on the side away from zero. With p or d spin, much of r²SCAN's and PBEsol's difference from HSE06 in a is this error in the core's treatment, so b and the atoms' spins compare the functionals more fairly. The field gradients weren't tested in that way. Quadrupole couplings of B, Zn, Ga, Ge and In may be somewhat off. Searching 61 defects again, with three times the random moves, found a lower state at 7 of their 183 stable charges (4%).", "definitions": "Couplings are for H = S·A·I, with the state's whole spin S, and include the sign of the isotope's magnetic moment. The isotropic part a is the contact term. The axial part b is half of the dipolar principal value of largest size, so an axial tensor has a + 2b along its axis and a − b across it. At g = 2, 28.0 MHz splits a line by 1 mT. Vzz is the electric field gradient's principal value of largest size, and η is |Vxx − Vyy|/|Vzz|. In the methods other than HSE06, b and Vzz are from the principal values whose axes lie nearest to HSE06's. An atom's spin is the net spin, in electrons, of all the space that is nearer to it than to any other atom, so a vacancy's is shared among its neighbours. The parts by angular momentum are those within its PAW sphere, which misses much of a diffuse orbital and can take in some of a neighbour's. Places are in Å from the defect's middle. They and the axes are in the Cartesian frame of the primitive cell below. A small v is a vacancy.", "notes": ["In the search this charge was never the lowest, at any Fermi level in the gap, so it would be seen only out of equilibrium, as after light or irradiation.", "The search left doubts about this state, such as whether the rearranged host holds its carrier as much as the defect does, or whether it's the lowest."], "structure_in_HSE06": {"in_words": "One O lies between the sites, with 1 Ga at 1.92 Å, 2 Zn at 1.95 to 1.96 Å and 3 O at 2.08 to 2.48 Å. Of the host's other atoms, these have drawn together: In–O from 3.38 to 2.31 Å.", "atoms_as_element_x_y_z_spin": ["O 0.00 0.00 0.00 0.50", "Ga 0.91 0.51 1.62 0.00", "Zn -0.69 1.51 -1.03 -0.01", "Zn 0.97 -1.36 -1.02 -0.01", "O 1.29 0.72 -1.46 0.44", "O 1.16 -1.40 1.66 0.00", "O -0.63 1.68 1.70 0.00", "O -2.47 0.56 -0.70 0.00", "O -0.75 -2.43 -0.74 0.00", "Ga -2.28 -1.32 -0.88 0.00", "Zn -0.60 -2.29 1.60 0.00", "Zn -2.29 0.61 1.60 0.00", "O -2.32 -1.35 1.25 0.01"]}, "spin_on_all_atoms_by_element": {"HSE06": {"Ga": -0.01, "In": 0.0, "O": 1.02, "Zn": -0.01}, "DD-PBE0": {"Ga": -0.01, "In": 0.0, "O": 1.02, "Zn": -0.01}, "r²SCAN": {"Ga": 0.0, "In": 0.0, "O": 1.01, "Zn": 0.0}, "PBEsol": {"Ga": 0.0, "In": 0.0, "O": 0.99, "Zn": 0.01}}, "isotopes": {"¹⁷O": {"I": "5/2", "γ/2π_MHz/T": -5.774, "Q_barn": -0.0256, "natural_abundance_percent": 0.038, "tests_on_radicals": {"with s-like spin": {"all_electron_a_in_HSE06_MHz": -275, "VASP's_error_percent": {"HSE06": 3, "r²SCAN": 15, "PBEsol": 6}}, "with pure p spin": {"all_electron_a_in_HSE06_MHz": -58.8, "VASP's_error_percent": {"HSE06": 5, "r²SCAN": 69, "PBEsol": 19}}, "VASP's_error_in_b_in_HSE06_percent": 2}}, "¹¹⁵In": {"I": "9/2", "γ/2π_MHz/T": 9.386, "Q_barn": 0.77, "natural_abundance_percent": 95.71, "tests_on_radicals": {"with s-like spin": {"all_electron_a_in_HSE06_MHz": 3007, "VASP's_error_percent": {"HSE06": -3, "r²SCAN": 0, "PBEsol": 1}}, "with pure p spin": {"all_electron_a_in_HSE06_MHz": -489, "VASP's_error_percent": {"HSE06": -3, "r²SCAN": 2, "PBEsol": -2}}, "VASP's_error_in_b_in_HSE06_percent": 0}}, "⁶⁹Ga": {"I": "3/2", "γ/2π_MHz/T": 10.248, "Q_barn": 0.171, "natural_abundance_percent": 60.108, "tests_on_radicals": {"with s-like spin": {"all_electron_a_in_HSE06_MHz": 1783, "VASP's_error_percent": {"HSE06": -1, "r²SCAN": -3, "PBEsol": 0}}, "with pure p spin": {"all_electron_a_in_HSE06_MHz": -310, "VASP's_error_percent": {"HSE06": 22, "r²SCAN": 31, "PBEsol": 5}}, "VASP's_error_in_b_in_HSE06_percent": -2}}, "⁶⁷Zn": {"I": "5/2", "γ/2π_MHz/T": 2.669, "Q_barn": 0.122, "natural_abundance_percent": 4.1, "tests_on_radicals": {"with s-like spin": {"all_electron_a_in_HSE06_MHz": 577, "VASP's_error_percent": {"HSE06": -2, "r²SCAN": -1, "PBEsol": 0}}, "VASP's_error_in_b_in_HSE06_percent": 3}}}, "about_the_shells": "No symmetry was imposed on the runs. The approximate point group has those of the crystal's operations that keep the nearby atoms within 0.07 Å (0.2 Å in a flexible network, if its bonds match), and the main spins and their couplings within 15%, in HSE06 or on a mesh if one was run. Spins and tensors are averaged over it, since the supercell and its k-point often have less symmetry than the defect. Where they split like nuclei by more than that, the group found is too low. A shell is the nuclei of one element that lie about as far from the defect's middle and whose principal values match within about 5% of the largest, by symmetry or by chance. Its values are their mean, and its place, neighbours and axis are those of one of them. Only the defect's own atoms, those with the most spin and the most strongly coupled are given, and none that lies nearly as close to the defect's image in the next cell. The values are for one frozen structure, whose spin can be gathered on fewer atoms than ESR finds. A real centre that hops or tunnels between like distortions shows their average, and one on another of the host's sites may differ.", "approximate_point_group": "Cs", "shells": [{"nucleus": "¹⁷O", "count": 1, "role": "the defect's own and the one with the most spin in HSE06", "place_Å": "0.00 0.00 0.00", "neighbours": "1 Ga at 1.92 Å, 2 Zn at 1.95 to 1.96 Å and 1 O at 2.08 Å", "spin_on_each_atom": {"HSE06": 0.5, "DD-PBE0": 0.5, "r²SCAN": 0.478, "PBEsol": 0.445}, "spin_in_its_sphere_in_HSE06": {"s": 0.011, "p": 0.427}, "isotropic_a_MHz": {"HSE06": -61.6, "DD-PBE0": -60.8, "r²SCAN": -87.5, "PBEsol": -46.2}, "core's_part_of_a_in_HSE06_MHz": 70.6, "axial_b_MHz": {"HSE06": -81.5, "DD-PBE0": -81.6, "r²SCAN": -77.8, "PBEsol": -70.2}, "principal_values_in_HSE06_MHz": [-225, 20.2, 19.5], "axis_of_b_in_HSE06": "-0.65 -0.38 0.66", "quadrupole_coupling_eQVzz/h_MHz": {"HSE06": -6.93, "DD-PBE0": -6.95, "r²SCAN": -6.38, "PBEsol": -5.57}, "η_in_HSE06": 0.35}, {"nucleus": "¹⁷O", "count": 1, "place_Å": "1.29 0.72 -1.46", "from_the_nearest_atom_with_the_most_spin_Å": 2.08, "neighbours": "1 Ga at 1.82 Å, 1 O at 2.08 Å, 2 Zn at 2.15 to 2.17 Å and 1 In at 2.31 Å", "spin_on_each_atom": {"HSE06": 0.443, "DD-PBE0": 0.443, "r²SCAN": 0.435, "PBEsol": 0.418}, "spin_in_its_sphere_in_HSE06": {"s": 0.014, "p": 0.394}, "isotropic_a_MHz": {"HSE06": -95.1, "DD-PBE0": -94.2, "r²SCAN": -114, "PBEsol": -73.4}, "core's_part_of_a_in_HSE06_MHz": 65.1, "axial_b_MHz": {"HSE06": -75.4, "DD-PBE0": -75.5, "r²SCAN": -74.0, "PBEsol": -69.1}, "principal_values_in_HSE06_MHz": [-246, -19.7, -19.6], "axis_of_b_in_HSE06": "-0.57 -0.33 0.76", "quadrupole_coupling_eQVzz/h_MHz": {"HSE06": -5.69, "DD-PBE0": -5.69, "r²SCAN": -5.36, "PBEsol": -5.13}, "η_in_HSE06": 0.7}, {"nucleus": "¹¹⁵In", "count": 1, "place_Å": "1.05 0.59 -3.75", "from_the_nearest_atom_with_the_most_spin_Å": 3.94, "neighbours": "7 O at 2.17 to 2.36 Å", "spin_on_each_atom": {"HSE06": -0.001, "DD-PBE0": -0.001, "r²SCAN": -0.001, "PBEsol": 0.001}, "spin_in_its_sphere_in_HSE06": {"s": -0.003, "p": -0.001, "d": 0.002}, "isotropic_a_MHz": {"HSE06": -81.9, "DD-PBE0": -80.6, "r²SCAN": -80.5, "PBEsol": -57.1}, "axial_b_MHz": {"HSE06": 2.15, "DD-PBE0": 2.18, "r²SCAN": 2.08, "PBEsol": 2.61}, "principal_values_in_HSE06_MHz": [-84.7, -83.4, -77.6], "axis_of_b_in_HSE06": "-0.08 -0.05 1.00", "quadrupole_coupling_eQVzz/h_MHz": {"HSE06": 183, "DD-PBE0": 183, "r²SCAN": 174, "PBEsol": 172}, "η_in_HSE06": 0.55}, {"nucleus": "⁶⁹Ga", "count": 1, "place_Å": "2.79 1.60 -0.94", "from_the_nearest_atom_with_the_most_spin_Å": 3.35, "neighbours": "5 O at 1.82 to 2.09 Å", "spin_on_each_atom": {"HSE06": -0.003, "DD-PBE0": -0.003, "r²SCAN": -0.004, "PBEsol": -0.001}, "spin_in_its_sphere_in_HSE06": {"s": -0.003, "p": -0.003, "d": 0.003}, "isotropic_a_MHz": {"HSE06": -59.9, "DD-PBE0": -59.3, "r²SCAN": -62.7, "PBEsol": -46.5}, "axial_b_MHz": {"HSE06": 2.67, "DD-PBE0": 2.69, "r²SCAN": 2.54, "PBEsol": 2.92}, "principal_values_in_HSE06_MHz": [-62.9, -62.3, -54.6], "axis_of_b_in_HSE06": "0.74 0.43 0.52", "quadrupole_coupling_eQVzz/h_MHz": {"HSE06": 16.6, "DD-PBE0": 16.6, "r²SCAN": 15.9, "PBEsol": 15.3}, "η_in_HSE06": 0.5}, {"nucleus": "⁶⁹Ga", "count": 1, "place_Å": "0.91 0.51 1.62", "from_the_nearest_atom_with_the_most_spin_Å": 1.92, "neighbours": "5 O at 1.90 to 1.94 Å", "spin_on_each_atom": {"HSE06": -0.003, "DD-PBE0": -0.003, "r²SCAN": -0.002, "PBEsol": 0.0}, "spin_in_its_sphere_in_HSE06": {"s": -0.003, "p": -0.003, "d": 0.001}, "isotropic_a_MHz": {"HSE06": -49.2, "DD-PBE0": -48.8, "r²SCAN": -52.2, "PBEsol": -46.0}, "axial_b_MHz": {"HSE06": 1.3, "DD-PBE0": 1.31, "r²SCAN": 1.43, "PBEsol": 1.61}, "principal_values_in_HSE06_MHz": [-51.1, -49.9, -46.6], "axis_of_b_in_HSE06": "0.86 0.50 -0.06", "quadrupole_coupling_eQVzz/h_MHz": {"HSE06": 15.8, "DD-PBE0": 15.9, "r²SCAN": 15.8, "PBEsol": 16.4}, "η_in_HSE06": 0.87}, {"nucleus": "¹⁷O", "count": 1, "place_Å": "2.94 1.69 -2.89", "from_the_nearest_atom_with_the_most_spin_Å": 4.45, "neighbours": "1 Ga at 1.96 Å and 3 In at 2.12 to 2.34 Å", "spin_on_each_atom": {"HSE06": 0.059, "DD-PBE0": 0.059, "r²SCAN": 0.072, "PBEsol": 0.085}, "spin_in_its_sphere_in_HSE06": {"s": 0.004, "p": 0.053}, "isotropic_a_MHz": {"HSE06": -26.4, "DD-PBE0": -26.4, "r²SCAN": -30.6, "PBEsol": -27.5}, "core's_part_of_a_in_HSE06_MHz": 8.68, "axial_b_MHz": {"HSE06": -10.6, "DD-PBE0": -10.5, "r²SCAN": -12.4, "PBEsol": -13.8}, "principal_values_in_HSE06_MHz": [-47.5, -15.9, -15.8], "axis_of_b_in_HSE06": "0.75 0.43 -0.51", "quadrupole_coupling_eQVzz/h_MHz": {"HSE06": 1.48, "DD-PBE0": 1.48, "r²SCAN": 1.34, "PBEsol": 1.27}, "η_in_HSE06": 0.62}, {"nucleus": "⁶⁷Zn", "count": 2, "place_Å": "0.97 -1.36 -1.02", "from_the_nearest_atom_with_the_most_spin_Å": 1.96, "neighbours": "5 O at 1.96 to 2.15 Å", "spin_on_each_atom": {"HSE06": -0.007, "DD-PBE0": -0.007, "r²SCAN": -0.003, "PBEsol": 0.001}, "spin_in_its_sphere_in_HSE06": {"s": -0.005, "p": -0.006, "d": 0.004}, "isotropic_a_MHz": {"HSE06": -22.7, "DD-PBE0": -22.7, "r²SCAN": -20.3, "PBEsol": -15.6}, "axial_b_MHz": {"HSE06": 0.6, "DD-PBE0": 0.61, "r²SCAN": 0.66, "PBEsol": 0.67}, "principal_values_in_HSE06_MHz": [-23.6, -23.1, -21.5], "axis_of_b_in_HSE06": "-0.63 0.00 0.77", "quadrupole_coupling_eQVzz/h_MHz": {"HSE06": -14.2, "DD-PBE0": -14.2, "r²SCAN": -14.0, "PBEsol": -14.0}, "η_in_HSE06": 0.63}, {"nucleus": "¹¹⁵In", "count": 2, "place_Å": "4.37 0.60 -4.01", "from_the_nearest_atom_with_the_most_spin_Å": 5.96, "neighbours": "6 O at 2.12 to 2.24 Å", "spin_on_each_atom": {"HSE06": 0.0, "DD-PBE0": 0.0, "r²SCAN": 0.001, "PBEsol": 0.001}, "isotropic_a_MHz": {"HSE06": -9.61, "DD-PBE0": -9.28, "r²SCAN": -8.86, "PBEsol": -3.73}, "axial_b_MHz": {"HSE06": 0.91, "DD-PBE0": 0.91, "r²SCAN": 1.14, "PBEsol": 1.57}, "principal_values_in_HSE06_MHz": [-10.7, -10.4, -7.79], "axis_of_b_in_HSE06": "-0.53 0.70 0.48", "quadrupole_coupling_eQVzz/h_MHz": {"HSE06": 184, "DD-PBE0": 184, "r²SCAN": 175, "PBEsol": 177}, "η_in_HSE06": 0.33}], "agreement_between_methods": {"about": "Each is against HSE06. The overlap is 1 − Σ|s − s′|/Σ(|s| + |s′|) over all atoms, and is 1 where their spins are the same. The counts and the mean are over the shells above that have a principal value of 5 MHz or more in HSE06, and the mean is of the changes' sizes, in the principal value whose axis lies nearest to that of HSE06's largest. DD-PBE0 has nearly HSE06's share of exact exchange in this host, so their agreement is little test.", "DD-PBE0": {"overlap_of_the_atoms'_spins": 1.0, "shells_with_the_same_sign_of_a": "8 of 8", "same_strongest_shell": true, "mean_change_in_the_largest_principal_value_percent": 1}, "r²SCAN": {"overlap_of_the_atoms'_spins": 0.97, "shells_with_the_same_sign_of_a": "8 of 8", "same_strongest_shell": true, "mean_change_in_the_largest_principal_value_percent": 7}, "PBEsol": {"overlap_of_the_atoms'_spins": 0.92, "shells_with_the_same_sign_of_a": "8 of 8", "same_strongest_shell": true, "mean_change_in_the_largest_principal_value_percent": 22}}, "host_crystal": {"space_group": "P2/m", "primitive_cell_Å": ["6.6346 0.0248 0.0275", "-1.6479 2.8543 0.0000", "1.6985 0.9806 8.6074"], "supercell_matrix": [[-2, -3, 1], [0, 3, -1], [-1, -3, -1]], "nearest_image_Å": 13.2}, "run_times": ["a rough start in PBEsol or PBEsol+U, an HSE06 relaxation, and the couplings in HSE06 and then in the three other methods, in VASP (169 atoms): 12,560 s on 32 vCPUs (AMD EPYC)."]}